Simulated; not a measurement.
{"formula": "Sr2MgGeN", "space_group": "P4/mmm", "property": "plasma frequency and Fermi velocity", "method": {"name": "r²SCAN", "program": "The DFT code and BoltzTraP2 26.3.1", "known_error": "In our tests on 28 metals, its plasma frequencies missed the measured ones by 13% in the median and were mostly too high, most of all in the magnets Fe and FeSn, at 1.7 and 2.6 times the measured."}, "notes": ["BoltzTraP2 interpolated the bands from 180 irreducible k-points. The sums over the Fermi surface are at 300 K, without spin–orbit coupling. The plasma frequency is Drude's, unscreened. All electrons are taken to have one mean free path λ, which isn't calculated. Correlations that make electrons heavier are left out."], "structure": {"cell": {"a": 5.364, "c": 4.052}, "sites": [["Sr", "2e", 0, 0.5, 0.5], ["Mg", "1a", 0, 0, 0], ["Ge", "1c", 0.5, 0.5, 0], ["N", "1b", 0, 0, 0.5]], "relaxed_in": "r²SCAN", "starting_structure": "a calculated one from the Alexandria database"}, "values": {"plasma_frequency_eV": 2.79, "rms_fermi_velocity_1e5_m_per_s": 4.72, "resistivity_times_mean_free_path_1e-16_ohm_m2": 31.9, "lowest_plasma_frequency_eV": 1.66, "highest_plasma_frequency_eV": 4.23, "resistivity_times_mean_free_path_along_best_axis_1e-16_ohm_m2": 15.4, "resistivity_times_mean_free_path_along_worst_axis_1e-16_ohm_m2": 69.1}, "ground_state": {"method": "r²SCAN", "program": "dft", "energy_above_hull_meV_per_atom": 132, "magnetic_order": "none"}, "notes_on_the_results": {"notes": ["The plasma frequency is 1.66 eV in the ab plane and 4.23 along c, with a root mean square of 2.79. On their own k-mesh, these sums have 0.31 states per eV and atom at the Fermi level.", "The resistivity times λ is 69.1 × 10⁻¹⁶ Ω m² in the ab plane and 15.4 along c, with a harmonic mean of 31.9."]}, "run_times": {"this_property": ["r²SCAN single point with band energies, 3 runs (5 atoms, 360 k-points): from 9 s (bands at 74 k-points) to 21 s (bands at 320 k-points) on 4 vCPUs, summing to 44 s.", "BoltzTraP2, band interpolation and Boltzmann transport, 2 runs (5 atoms, 3 bands): 3 s (180 irreducible k-points) and 7 s (74 irreducible k-points) on 4 vCPUs (Intel Xeon).", "Together these used 3.6 vCPU-minutes."]}}